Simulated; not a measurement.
{"formula": "CaSnS3", "space_group": "P2_1/c", "property": "orbital make-up of the electronic states", "method": {"name": "r²SCAN+rVV10, with Löwdin's projections of the states", "program": "our DFT code", "known_error": "In our tests on 61 crystals, our DFT code and VASP agreed within 0.05 eV on a centre and 1 point on a share nine times in ten, but another choice of orbitals often changes a share by 10 to 60% of itself, and typically moves a centre by 0.1 eV, or by 0.3 for an early metal's d and 0.7 for a metal's p."}, "notes": ["Our DFT code projects the states on free atoms' orbitals, made orthogonal by Löwdin's method, and our own script averages over energy, so counts and shares are approximate.", "A shell's centre is the mean energy of the middle 80% of its filled states, over all its element's atoms, and its marks are the means around their 10% and 90% points. Its count includes its share of the bonds, so a formally empty shell has one too.", "Energies are from the valence-band top, and states are counted down to −17 eV. A shell may have gaps between its marks, so its centre is a mean and needn't be a level. Weight in a distant band can pull a mark far out, and the centre too.", "The shares of the highest filled and the lowest empty state are means over any states that are degenerate with them. Those within 0.3 eV can differ, since a flatter band nearby can outweigh that state.", "The rest of the states lies in shells that aren't named, such as most elements' outer s, or in no orbital, as between the atoms. Most metals' empty p shells aren't projected on, so their neighbours' counts and shares take in part of that weight.", "The empty d shell of Ca is projected on for the shares, and not for the counts.", "The d shell of Ca is wide enough to take in part of the neighbours' states, so its weight in the filled states can be too high.", "These states are calculated without spin–orbit coupling, which would split Sn 5p.", "The remaining notes are on the crystal's structure and ground state.", "The gap in r²SCAN+rVV10 is typically 20 to 30% too narrow, by our tests."], "caution": "The crystal's structure or ground state is in some doubt; see the notes after the results.", "values": {"filled_shells": {"Sn 5s": {"electrons_per_atom": 1.2, "centre_eV": -8.27, "lower_mark_eV": -13.3, "upper_mark_eV": -5.7}, "Sn 5p": {"electrons_per_atom": 2.0, "centre_eV": null, "lower_mark_eV": null, "upper_mark_eV": -2.2}, "S 3p": {"electrons_per_atom": 4.9, "centre_eV": -1.96, "lower_mark_eV": -4.4, "upper_mark_eV": -0.7}}, "shares_within_0.3_eV_of_the_valence_band_top_percent": {"S 3p": 93, "Ca 3d": 5, "Sn 5p": 1, "the rest": 2}, "shares_within_0.3_eV_of_the_conduction_band_bottom_percent": {"S 3p": 39, "Sn 5s": 30, "Sn 5p": 6, "Ca 3d": 3, "the rest": 21}, "shares_of_the_highest_filled_state_percent": {"S 3p": 93, "Ca 3d": 5, "Sn 5p": 1, "the rest": 1}, "shares_of_the_lowest_empty_state_percent": {"S 3p": 35, "Sn 5s": 30, "Sn 5p": 6, "Ca 3d": 1, "the rest": 28}}, "structure": {"cell": {"a": 10.145, "b": 7.551, "c": 7.131, "beta": 108.28}, "sites": [["Ca", "4e", 0.1549, 0.1132, 0.4146], ["Sn", "4e", 0.2683, 0.6494, 0.468], ["S", "4e", 0.0399, 0.7316, 0.9078], ["S", "4e", 0.3113, 0.1141, 0.823], ["S", "4e", 0.3701, 0.6079, 0.8268]], "relaxed_in": "r²SCAN+rVV10", "starting_structure": "a calculated one from the Alexandria database"}, "ground_state": {"method": "r²SCAN+rVV10", "program": "our DFT code", "energy_above_hull_meV_per_atom": 110, "magnetic_order": "none"}, "notes_on_the_results": {"notes": ["Part of Sn 5p lies far down, among the s bands, which pull its lower mark down to −12.3 eV, and can pull its centre too, which comes out at −5.59 eV, so neither is given as a value.", "The remaining notes are on the crystal's structure and ground state.", "Another structure of this formula, one from the Materials Project in space group Pnma, lies 61 meV per atom below the crystal."]}, "run_times": {"this_property": ["Our DFT code, r²SCAN+rVV10 single point with density of states, 2 runs (20 atoms, 48 k-points, 384-point k-mesh for the density of states): 71 to 91 s each on 16 vCPUs (Intel Xeon).", "Of these, the runs added for the analysis of the shells (methods run: r²SCAN+rVV10) used 24 vCPU-minutes.", "Of these, the runs added for the analysis of the band edges (methods run: r²SCAN+rVV10) used 19 vCPU-minutes.", "A calculation may also rest on runs that weren't added for it."]}}